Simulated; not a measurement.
{"formula": "Ag2WO4", "space_group": "Fd-3m", "property": "Bader charges", "method": {"name": "r²SCAN, with Bader's analysis of the density", "program": "our DFT code", "known_error": "In our tests on over 100 crystals, our DFT code's and VASP's mean charges of an element differed by 0.01 e in the median, and by about 0.3 e at most, in perchlorates, where our DFT code's match a calculation with all the electrons."}, "notes": ["A Bader charge is not an oxidation state: in a salt it's usually smaller, and in an alloy it also counts how the atoms share the space.", "Our own script averages the atoms' charges, and gives any maximum of the density on a bond between two like atoms of a non-metal or metalloid to those atoms.", "The values leave out spin–orbit coupling.", "The remaining notes are on the crystal's structure and ground state.", "r²SCAN puts Cu's and Ag's filled d levels too high, so such a compound's gap is typically 0.8 to 1.5 eV too narrow, and can close."], "caution": "The crystal's structure or ground state is in some doubt; see the notes after the results.", "values": {"mean_charges_e": {"Ag": 0.75, "W": 2.89, "O": -1.1}, "mean_basin_volumes_Å3": {"Ag": 17.2, "W": 11.6, "O": 14.0}}, "structure": {"origin_choice": 2, "cell": {"a": 9.345}, "sites": [["Ag", "16c", 0, 0, 0], ["W", "8b", 0.375, 0.375, 0.375], ["O", "32e", 0.2646, 0.2646, 0.2646]], "relaxed_in": "r²SCAN", "starting_structure": "a calculated one from the Open Quantum Materials Database"}, "ground_state": {"method": "r²SCAN", "program": "our DFT code", "energy_above_hull_meV_per_atom": 16, "magnetic_order": "none"}, "notes_on_the_results": {"notes": ["The remaining notes are on the crystal's structure and ground state.", "The crystal lies 16 meV per atom above another structure of this formula, one from the Materials Project in space group Pnnm."]}, "run_times": {"this_property": ["Our DFT code, r²SCAN single point with Bader charges (14 atoms, 6×6×6 k-mesh): 11 s on 4 vCPUs (AMD EPYC)."]}}